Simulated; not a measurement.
{"formula": "MgSc3Zr2N6", "space_group": "C2/m", "property": "orbital make-up of the electronic states", "method": {"name": "r²SCAN, with Löwdin's projections of the states", "program": "our DFT code", "known_error": "In our tests on 61 crystals, our DFT code and VASP agreed within 0.05 eV on a centre and 1 point on a share nine times in ten, but another choice of orbitals often changes a share by 10 to 60% of itself, and typically moves a centre by 0.1 eV, or by 0.3 for an early metal's d and 0.7 for a metal's p."}, "notes": ["Our DFT code projects the states on free atoms' orbitals, made orthogonal by Löwdin's method, and our own script averages over energy, so counts and shares are approximate.", "A shell's centre is the mean energy of the middle 80% of its filled states, over all its element's atoms, and its marks are the means around their 10% and 90% points. Its count includes its share of the bonds, so a formally empty shell has one too.", "What a shell has below the lowest energy that is counted, as in the 2s bands of N, O and F, is left out, so its count can be short.", "Energies are from the Fermi level, and states are counted down to −12 eV. A shell may have gaps between its marks, so its centre is a mean and needn't be a level. Weight in a distant band can pull a mark far out, and the centre too.", "Densities of states are of both spins, and are converged to about 5%, except beside narrow peaks and in dips. Those at the Fermi level are averaged over about 0.1 eV, so beside a steep edge they take in its tail.", "The rest of the states lies in shells that aren't named, such as most elements' outer s, or in no orbital, as between the atoms. Most metals' empty p shells aren't projected on, so their neighbours' counts and shares take in part of that weight.", "The d shell of Sc is wide enough to take in part of the neighbours' states, so its weight in the filled states and at the Fermi level can be too high."], "values": {"filled_shells": {"Sc 3d": {"electrons_per_atom": 1.5, "centre_eV": -3.93, "lower_mark_eV": -5.7, "upper_mark_eV": -1.6}, "Zr 4d": {"electrons_per_atom": 2.2, "centre_eV": -4.52, "lower_mark_eV": -6.0, "upper_mark_eV": -1.8}, "N 2p": {"electrons_per_atom": 4.3, "centre_eV": -4.07, "lower_mark_eV": -5.7, "upper_mark_eV": -2.6}}, "states_at_the_fermi_level_per_eV_per_atom": 0.13, "mean_states_per_eV_per_atom_in_ranges_from_the_fermi_level": {"−1.5 to 0 eV": 0.056, "−0.3 to 0 eV": 0.12, "0 to 0.3 eV": 0.15, "0 to 1.5 eV": 0.22}, "shares_at_the_fermi_level_percent": {"Sc 3d": 40, "Zr 4d": 40, "N 2p": 17, "the rest": 3}, "states_at_the_fermi_level_per_eV_per_atom_of_its_element": {"Sc 3d": 0.22, "Zr 4d": 0.32, "N 2p": 0.045}}, "structure": {"cell": {"a": 13.883, "b": 3.198, "c": 6.384, "beta": 103.43}, "sites": [["Mg", "2a", 0, 0, 0], ["Sc", "2c", 0, 0, 0.5], ["Sc", "4i", 0.3371, 0, 0.1652], ["Zr", "4i", 0.3377, 0, 0.6738], ["N", "4i", 0.1666, 0, 0.5815], ["N", "4i", 0.1676, 0, 0.0852], ["N", "4i", 0.4983, 0, 0.7451]], "relaxed_in": "r²SCAN", "starting_structure": "a calculated one from the Alexandria database"}, "ground_state": {"method": "r²SCAN", "program": "our DFT code", "energy_above_hull_meV_per_atom": 13, "magnetic_order": "none"}, "notes_on_the_results": {"notes": ["Within 1.5 eV of the Fermi level the density of states, per eV and atom and averaged over about 0.1 eV, is highest (0.33) at the upper end of that range. Unaveraged, it is under 0.002, as in a gap or a very light band, from about −1.68 to −1.48 eV."]}, "run_times": {"this_property": ["Our DFT code, r²SCAN single point with density of states (12 atoms, 726 k-points, 4,851-point k-mesh for the density of states): 63 s on 16 vCPUs (AMD EPYC)."]}}